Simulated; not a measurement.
{"formula": "ReCl3", "space_group": "R-3m", "property": "relaxed structure and ground state", "method": {"name": "HSEsol", "program": "dft", "in_general": "The crystal is relaxed with density functional theory in a plane-wave PAW code, using HSEsol, a hybrid of PBEsol with a quarter of exact exchange at short range, with spin. DFT starts from a learned potential's guess (PET-MAD or PET-OMat) where that lies near the starting structure, and from the starting structure too where the guess goes far. A few collinear magnetic orders are tried wherever a moment survives, and the relaxation keeps the starting symmetry unless such an order lowers it. All this is at 0 K, for perfectly ordered crystals, without zero-point energy, spin–orbit coupling, a Hubbard U or long-range dispersion forces. Here r²SCAN relaxes each crystal first and searches its magnetic orders. HSEsol then relaxes it again on a coarser k-mesh, and its energy is corrected to the usual mesh by the change that r²SCAN shows between the two. In HSE06, where we tested it, that leaves an error of about 2 meV per atom in an insulator, and up to 20 in a metal. Where both functionals give a crystal no moments and a gap of over 0.15 eV, and r²SCAN shows that the coarser mesh displaces its structure, that is corrected in the same way.", "caveats": ["HSEsol keeps HSE06's screening length, which HSE06's authors chose partly by its agreement with 13 solids' measured band gaps, and this crystal may have been among them."]}, "structure": {"cell": {"a": 10.107, "c": 23.172}, "sites": [["Re", "18h", 0.0788, 0.9212, 0.2809], ["Cl", "18h", 0.1051, 0.8949, 0.1868], ["Cl", "18h", 0.106, 0.894, 0.3806], ["Cl", "18h", 0.157, 0.843, 0.718]], "relaxed_in": "HSEsol", "starting_structure": "a measured one from the Crystallography Open Database", "before_relaxation": {"space_group": "R-3m", "cell": {"a": 10.33, "c": 20.36}, "sites": [["Re", "18h", 0.0803, 0.9197, 0.2738], ["Cl", "18h", 0.0957, 0.9043, 0.1622], ["Cl", "18h", 0.1041, 0.8959, 0.3898], ["Cl", "18h", 0.1585, 0.8415, 0.7213]]}}, "values": {"volume_Å3_per_atom": 28.47, "density_g_per_cm3": 4.27, "formation_energy_eV_per_atom": -0.793, "band_gap_eV": 1.74, "least_direct_gap_eV": 1.8, "magnetic_order": "none"}, "measured": ["Measured at an unlisted temperature: a = 10.330 Å and c = 20.360 Å (Cotton and Mague, Inorganic Chemistry 3, 1402, 1964; COD 4343759). The relaxed volume is 8.9% larger. In the measured cell, the relaxed fractional coordinates put the farthest atom 0.53 Å from its measured place. One Re atom's 2 nearest Re in the measured crystal lie at a mean of 2.49 Å, and in the relaxed one the same atoms lie at a mean of 2.39 Å. One Re atom's 5 nearest Cl in the measured crystal lie at a mean of 2.45 Å, and in the relaxed one the same atoms lie at a mean of 2.39 Å. Either the calculation or the measurement may be at fault, since published coordinates are often much less sure than the cell."], "notes_on_the_results": {"notes": ["Relaxed ReCl₃: space group R-3m, 24 atoms in the primitive cell, 28.47 Å³ per atom, 4.27 g/cm³", "Neighbours: Re has 5 Cl at 2.23 to 2.60 Å and 2 Re at 2.39 Å. Cl1 has 1 Re at 2.23 Å. Cl2 has 2 Re at 2.36 and 2.60 Å (104° apart). Cl3 has 2 Re at 2.38 Å (60° apart).", "The strongest bonds, judged by their lengths, form layers, and the shortest contact between those is Cl–Cl at 4.10 Å.", "DFT ends in this structure both from the starting structure and from a learned potential's guess. Those two relaxations were in r²SCAN, from whose result HSEsol went on.", "Formation energy: −0.793 eV per atom, from hcp Re (space group P6_3/mmc) and Cl₂ molecules.", "Magnetism: no moments. No lower state with moments came from a search in r²SCAN.", "r²SCAN had relaxed the crystal to 27.68 Å³ per atom.", "Band gap (HSEsol): 1.74 eV, indirect, from a point near k = (0.33, 0.33, 0) to the zone-boundary point k = (0, 0, 1.5). The least direct gap is 1.80 eV, at a point near k = (0.25, 0.5, 0.4). On this structure r²SCAN's gap is 1.22 eV, and its least direct gap is 1.27 eV. Here k is in the reciprocal axes of the conventional cell."]}, "run_times": {"this_calculation": ["r²SCAN single point, 5 runs (24 atoms): from 9 s (16 k-points, light settings) to 21 s (4×4×4 k-mesh) on 4 vCPUs (AMD EPYC), summing to 81 s.", "r²SCAN single point (24 atoms, 16 k-points, spin-polarised, light settings): 19 s on 16 vCPUs (AMD EPYC).", "r²SCAN relaxation, 4 runs (24 atoms): from 6 s (3×3×3 k-mesh, 4 steps) to 16 s (3×3×3 k-mesh, 8 steps) on 16 vCPUs (AMD EPYC), summing to 39 s.", "HSEsol relaxation (24 atoms, 2×2×2 k-mesh, 11 steps): 7.4 min on 16 vCPUs (AMD EPYC).", "r²SCAN single point with band energies, 3 runs (24 atoms, 16 k-points): from 7 s (bands at 15 k-points) to 11 s (bands at 33 k-points) on 16 vCPUs (AMD EPYC), summing to 28 s.", "HSEsol single point with band energies (24 atoms, 3×3×3 k-mesh, bands at 3 k-points): 73 s on 32 vCPUs (AMD EPYC).", "Together these used 3.1 vCPU-hours."]}}